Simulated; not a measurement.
{"formula": "Sr24Ta8O43", "space_group": "P1", "property": "orbital make-up of the electronic states", "method": {"name": "r²SCAN, with Löwdin's projections of the states", "program": "our DFT code", "known_error": "In our tests on 61 crystals, our DFT code and VASP agreed within 0.05 eV on a centre and 1 point on a share nine times in ten, but another choice of orbitals often changes a share by 10 to 60% of itself, and typically moves a centre by 0.1 eV, or by 0.3 for an early metal's d and 0.7 for a metal's p."}, "notes": ["Our DFT code projects the states on free atoms' orbitals, made orthogonal by Löwdin's method, and our own script averages over energy, so counts and shares are approximate.", "A shell's centre is the mean energy of the middle 80% of its filled states, over all its element's atoms, and its marks are the means around their 10% and 90% points. Its count includes its share of the bonds, so a formally empty shell has one too.", "What a shell has below the lowest energy that is counted, as in the 2s bands of N, O and F, is left out, so its count can be short.", "Energies are from the valence-band top, and states are counted down to −12 eV. A shell may have gaps between its marks, so its centre is a mean and needn't be a level. Weight in a distant band can pull a mark far out, and the centre too.", "The shares of the highest filled and the lowest empty state are means over any states that are degenerate with them. Those within 0.3 eV can differ, since a flatter band nearby can outweigh that state.", "The empty d shell of Sr is projected on for the shares, and not for the counts.", "The d shell of Sr is wide enough to take in part of the neighbours' states, so its weight in the filled states can be too high.", "These states are calculated without spin–orbit coupling, which would split Ta 5d.", "The remaining notes are on the crystal's structure and ground state.", "r²SCAN can choose the wrong magnetic order, or give one to a crystal that really has none."], "caution": "Some of these results are doubtful; see the notes after them.", "structure": {"cell": {"a": 5.99, "b": 5.97, "c": 38.761, "alpha": 85.66, "beta": 87.1, "gamma": 59.84}, "sites": [["Sr", "1a", 0, 0, 0], ["Sr", "1a", 0.0038, 0.0428, 0.9117], ["Sr", "1a", -0.0065, 0.0887, 0.8241], ["Sr", "1a", 0.1096, 0.1269, 0.6218], ["Sr", "1a", 0.1083, 0.1934, 0.5337], ["Sr", "1a", 0.1135, 0.2363, 0.4448], ["Sr", "1a", 0.2322, 0.3391, 0.1548], ["Sr", "1a", 0.2376, 0.2689, 0.2451], ["Sr", "1a", 0.3469, 0.3874, 0.889], ["Sr", "1a", 0.3536, 0.2967, 0.0613], ["Sr", "1a", 0.3219, 0.4935, 0.7789], ["Sr", "1a", 0.4097, 0.5304, 0.5118], ["Sr", "1a", 0.4588, 0.4213, 0.6838], ["Sr", "1a", 0.4719, 0.6174, 0.408], ["Sr", "1a", 0.5587, 0.6582, 0.1398], ["Sr", "1a", 0.5871, 0.5662, 0.3092], ["Sr", "1a", 0.6811, 0.661, 0.0466], ["Sr", "1a", 0.6628, 0.6962, 0.9573], ["Sr", "1a", 0.6632, 0.7848, 0.7599], ["Sr", "1a", 0.7864, 0.7875, 0.6671], ["Sr", "1a", 0.7854, 0.8189, 0.5758], ["Sr", "1a", 0.7948, 0.9407, 0.3825], ["Sr", "1a", 0.9158, 0.9308, 0.2919], ["Sr", "1a", 0.9088, 0.9557, 0.2028], ["Ta", "1a", 0.0614, 0.1865, 0.7227], ["Ta", "1a", 0.1901, 0.3276, 0.3475], ["Ta", "1a", 0.3339, 0.3486, 0.9769], ["Ta", "1a", 0.4488, 0.4744, 0.5991], ["Ta", "1a", 0.5726, 0.6161, 0.224], ["Ta", "1a", 0.6881, 0.7256, 0.8487], ["Ta", "1a", 0.804, 0.9056, 0.4708], ["Ta", "1a", 0.9591, 0.057, 0.1009], ["O", "1a", -0.0671, 0.6636, 0.5106], ["O", "1a", 0.058, 0.8327, 0.1407], ["O", "1a", 0.0403, 0.3937, 0.0094], ["O", "1a", -0.0777, 0.7368, 0.8114], ["O", "1a", 0.0896, 0.234, 0.3083], ["O", "1a", 0.0887, 0.6741, 0.9505], ["O", "1a", 0.2668, 0.1381, 0.9465], ["O", "1a", 0.0612, 0.5143, 0.7231], ["O", "1a", 0.1707, 0.9629, 0.7629], ["O", "1a", 0.1763, 0.7934, 0.4582], ["O", "1a", 0.1438, 0.5273, 0.6294], ["O", "1a", 0.2227, 0.8, 0.5696], ["O", "1a", 0.3794, 0.2699, 0.5673], ["O", "1a", 0.1955, 0.6522, 0.3485], ["O", "1a", 0.3034, 0.0956, 0.3871], ["O", "1a", 0.2712, 0.6703, 0.2547], ["O", "1a", 0.3263, 0.9143, 0.0864], ["O", "1a", 0.3606, -0.1949, 0.8718], ["O", "1a", 0.3489, 0.946, 0.1951], ["O", "1a", 0.4929, 0.4116, 0.1933], ["O", "1a", 0.424, 0.0387, 0.7063], ["O", "1a", 0.4558, 0.1113, 0.4892], ["O", "1a", 0.4175, 0.5543, 0.0091], ["O", "1a", 0.563, 0.0201, 0.0043], ["O", "1a", 0.5527, 0.1807, 0.3304], ["O", "1a", 0.5886, 0.2699, 0.1141], ["O", "1a", 0.6251, 0.3128, 0.9466], ["O", "1a", 0.607, 0.5452, 0.8145], ["O", "1a", 0.5181, 0.681, 0.6319], ["O", "1a", 0.6665, 0.1453, 0.6261], ["O", "1a", 0.7565, 0.4209, 0.5717], ["O", "1a", 0.7689, 0.7022, 0.4379], ["O", "1a", 0.7262, -0.0124, 0.8716], ["O", "1a", 0.6907, 0.39, 0.7373], ["O", "1a", 0.6542, 0.8188, 0.2559], ["O", "1a", 0.7956, 0.2879, 0.2508], ["O", "1a", 0.7268, 0.1907, 0.4328], ["O", "1a", 0.9274, 0.423, 0.8738], ["O", "1a", 0.8243, 0.5301, 0.3626], ["O", "1a", 0.8679, 0.9543, 0.0617], ["O", "1a", 0.8734, 0.557, 0.1939], ["O", "1a", 0.9617, 0.0907, 0.6837], ["O", "1a", 0.9577, 0.3872, 0.1013]], "relaxed_in": "r²SCAN", "starting_structure": "a calculated one from the Materials Project"}, "values": {"filled_shells": {"Ta 5d": {"electrons_per_atom": 2.4, "centre_eV": -6.34, "lower_mark_eV": -6.9, "upper_mark_eV": -5.6}, "O 2p": {"electrons_per_atom": 5.1, "centre_eV": -4.95, "lower_mark_eV": -6.6, "upper_mark_eV": -3.6}}, "shares_within_0.3_eV_of_the_valence_band_top_percent": {"Sr 4d": 41, "O 2p": 15, "Ta 5d": 10, "the rest": 34}, "shares_within_0.3_eV_of_the_conduction_band_bottom_percent": {"Sr 4d": 24, "Ta 5d": 9, "O 2p": 8, "the rest": 59}, "shares_of_the_highest_filled_state_percent": {"Sr 4d": 44, "O 2p": 20, "Ta 5d": 9, "the rest": 27}, "shares_of_the_lowest_empty_state_percent": {"Sr 4d": 19, "Ta 5d": 8, "O 2p": 6, "the rest": 66}, "other_spins_edge_below_the_valence_band_top_eV": 3.02, "other_spins_edge_above_the_conduction_band_bottom_eV": 0.48, "top_and_bottom_have_opposite_spins": true}, "ground_state": {"method": "r²SCAN", "program": "our DFT code", "energy_above_hull_meV_per_atom": 39, "magnetic_order": "ferromagnetic", "kind_of_order_is_decided_in_this_method": false}, "notes_on_the_results": {"notes": ["The rest of the states lies in shells that aren't named, such as most elements' outer s, or in no orbital, as between the atoms. At the conduction-band bottom it is so large that the named shells are a poor description. Most metals' empty p shells aren't projected on, so their neighbours' counts and shares take in part of that weight.", "The remaining notes are on the crystal's structure and ground state.", "The crystal's relaxation moved far from the starting structure.", "The magnetic order is undecided, since no order with opposed spins was tried.", "In r²SCAN, a gap as narrow as this crystal's is often half the real one, or less."]}, "run_times": {"this_property": ["Our DFT code, r²SCAN single point with density of states, 2 runs (75 atoms, 108 k-points, 363-point k-mesh for the density of states, spin-polarised): 61 to 68 min each on 32 vCPUs (AMD EPYC).", "Of these, the runs added for the analysis of the shells (methods run: r²SCAN) used 33 vCPU-hours.", "Of these, the runs added for the analysis of the band edges (methods run: r²SCAN) used 36 vCPU-hours.", "A calculation may also rest on runs that weren't added for it."]}}